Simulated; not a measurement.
{"formula": "Tl3NbSe3S", "space_group": "R3m", "property": "spin–orbit splittings at the band edges", "method": {"name": "r²SCAN with spin–orbit coupling", "program": "dft", "known_error": "In our tests on 11 semiconductors with no atom heavier than tellurium, r²SCAN's split-off energies were typically 5% under the measured ones (in Carrier and Wei, arXiv:cond-mat/0403409), while its gaps are usually too narrow, and its spin splittings have had only one test against measurement (Sakano et al., arXiv:1205.3005)."}, "notes": ["The bands, and so the gap, were made self-consistent with spin–orbit coupling, with no atom moved.", "Coordinates of k are in the reciprocal axes of the conventional cell.", "The remaining notes are on the crystal's structure and ground state.", "The gap in r²SCAN+rVV10 is typically 20 to 30% too narrow, by our tests.", "With spin–orbit coupling a gap in r²SCAN+rVV10 is usually too narrow, so it needn't be nearer the real one than the gap without."], "values": {"r²SCAN_gap_without_the_coupling_eV": 2.1, "r²SCAN_gap_with_the_coupling_eV": 1.85, "valence_top_at": "near k = (0.47, 0.01, 0.49)", "conduction_bottom_at": "near k = (0.04, 0.92, 0.5)", "valence_spin_splitting_meV": 12, "valence_spin_splitting_coefficient_α_eV_Å": 0.32, "conduction_spin_splitting_meV": 30, "conduction_spin_splitting_coefficient_α_eV_Å": 0.32}, "structure": {"cell": {"a": 11.163, "c": 6.615}, "sites": [["Tl", "9b", 0.1596, 0.8404, 0], ["Nb", "3a", 0, 0, 0.6434], ["Se", "9b", 0.1184, 0.8816, 0.5278], ["S", "3a", 0, 0, 0.9854]], "relaxed_in": "r²SCAN+rVV10", "starting_structure": "a calculated one from the Open Quantum Materials Database"}, "ground_state": {"method": "r²SCAN+rVV10", "program": "dft", "energy_above_hull_meV_per_atom": 6, "magnetic_order": "none"}, "notes_on_the_results": {"notes": ["Without the coupling, neither edge is a threefold level that lies clear of the other bands, so no split-off energy is given.", "Spins at the valence edge: the band's two branches lie 12 meV apart. The edge lies 0.020 Å⁻¹ from the zone-boundary point k = (0.5, 0, 0.5), where time reversal makes them meet, and 2.0 meV higher than the band there. Near that point they part by 2αk, with a linear coefficient α of 0.32 eV Å roughly along [2 1 3] and next to nothing across it. The spins keep mostly to one axis, along [0 1 0]. Their component along it makes up 100% of their squared length, with each direction of k weighted by its splitting squared. The points that are equivalent to it, or nearly, have other axes, and over them all the share is 50%. Rashba's pattern makes up 55% of the spins' squared length, with the same weights.", "Spins at the conduction edge: the band's two branches lie 30 meV apart. The edge lies 0.047 Å⁻¹ from the zone-boundary point k = (0, 1, 0.5), where time reversal makes them meet, and 8.5 meV lower than the band there. Near that point they part by 2αk, with a linear coefficient α of 0.32 eV Å across [0 0 1] and next to nothing along it. The spins circle round the point at right angles to k, in Rashba's pattern. Their component along any one axis makes up at most 50% of their squared length, with each direction of k weighted by its splitting squared. Rashba's pattern makes up 100% of the spins' squared length, with the same weights."]}, "run_times": {"this_property": ["r²SCAN single point, 2 runs (8 atoms): 6 s (54 k-points) and 11 s (6×6×6 k-mesh) on 4 vCPUs (AMD EPYC).", "r²SCAN single point with band energies, 2 runs (8 atoms, 54 k-points): 9 s (bands at 10 k-points) and 14 s (bands at 38 k-points) on 4 vCPUs (AMD EPYC).", "r²SCAN+SOC single point with band energies (8 atoms, 54 k-points, with a search for the band edges over many further k-points): 37 s on 16 vCPUs (Intel Xeon).", "Together these used 13 vCPU-minutes."]}}